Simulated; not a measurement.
{"formula": "Ca3Pt6SiB2", "space_group": "R-3m", "property": "optical response and colour of a metal", "method": {"name": "r²SCAN", "program": "dft", "known_error": "In our tests on 21 metals, its reflectance near 633 nm missed the measured one by 4 percentage points in the median, but by 19 to 28 in copper, TiN and AuAl₂, and in an earlier test by 38 in VN."}, "notes": ["The spectrum is that of independent particles, without local fields or spin–orbit coupling. The free electrons' damping isn't calculated, but taken as 0.1 eV. The transitions between bands are smeared by 0.1 eV, and their lifetimes, which would smooth peaks and dips, are left out.", "A reflectance is a flat surface's at normal incidence, and the colour is that of its mirror reflection in daylight. They and ε are means over polarisations. The film is free-standing and has that mean ε, and the sunlight is AM1.5G. The sphere is far smaller than the wavelength, and a value for a range is a mean over photon energy.", "The lowest plasmon is taken as the first energy at which ε₁ rises through zero with an ε₂ under 2, or under 5 if that zero is sharp. The strongest peak of energy loss can lie far higher. Over 8 eV ε₁ often grazes zero, so the plasmon can be many eV wide, and another zero could have counted. Its energy hasn't been tested against measurement."], "values": {"unscreened_plasma_energy_of_free_electrons_eV": 4.22, "least_unscreened_plasma_energy_over_polarisations_eV": 3.73, "polarisation_of_plasmon_and_onset": "along c", "lowest_plasmon_eV": 12.86, "interband_onset_eV": null, "reflectance_percent": {"450 nm": 44, "550 nm": 49, "633 nm": 60, "650 nm": 60}, "permittivity_at_633_nm": {"ε1": -6.6, "ε2": 14}, "interband_ε2": {"0.5 eV": 83, "0.75 eV": 43, "1 eV": 32, "1.25 eV": 28, "1.5 eV": 20, "2 eV": 13, "3 eV": 9.8, "5 eV": 6.5}, "plasmonic_quality_−ε1/ε2_at_633_nm": 0.48, "colour_CIELAB": {"L*": 77, "a*": 5, "b*": 6, "C*": 8}, "sunlight_absorbed_by_an_opaque_piece_percent": 40, "daylight_through_a_10_nm_film_percent": 36, "width_of_hyperbolic_range_eV": 0.0, "absorption_of_a_small_sphere_in_water_um2_per_um3": {"400 to 700 nm": 22, "700 to 1350 nm": 5.7}, "mean_interband_ε2_from_800_to_2500_nm": 36}, "structure": {"cell": {"a": 5.539, "c": 21.751}, "sites": [["Ca", "3a", 0, 0, 0], ["Ca", "6c", 0, 0, 0.1433], ["Pt", "18h", 0.1654, 0.8346, 0.4028], ["Si", "3b", 0, 0, 0.5], ["B", "6c", 0, 0, 0.3303]], "relaxed_in": "r²SCAN", "starting_structure": "a calculated one, made by putting other elements into a structure from the Materials Project or the Crystallography Open Database and relaxing it with the learned potential PET-OMat"}, "ground_state": {"method": "r²SCAN", "program": "dft", "energy_above_hull_meV_per_atom": 47, "magnetic_order": "none"}, "notes_on_the_results": {"notes": ["The free electrons' plasma energy is 4.22 eV (3.7 across c and 5.1 along c). The plasmon is given for light polarised along c, where the crystal conducts best. That polarisation's ε₁ first rises through zero at 4.24 eV, but with an ε₂ of 5.2 that is too damped to count as a plasmon. The lowest zero that is sharp, or has little loss, is the plasmon at 12.86 eV.", "For light polarised along c, the ε₂ of the transitions between bands is already over 1 at 0.3 eV, the lowest energy that is looked at, so no onset is given. A clear window, in which it stays under 1 just above the plasmon, is looked for only where the plasmon lies under 5 eV.", "At 633 nm, by axis, ε is −3.5 + 14i across c and −13 + 12i along c. Depending on the polarisation, it reflects 54% across c and 71% along c, a contrast of 18 points by the unrounded values.", "The absorption of a small sphere of it in water has no strong, clear peak between 0.5 and 5 eV, but rises to 49 μm² per μm³ by 5 eV. The sphere's plasmon needs ε₁ near −3.5 and a small ε₂.", "From 3.41 eV to 4.24 eV, ε₁ is negative for one polarisation and positive for another, and that is the widest of several such stretches. But to count as hyperbolic it has to be larger in size than ε₂ in both, and no such range is 0.05 eV wide. Within that stretch it comes nearest at 3.86 eV, where ε is 1.9 + 6.7i across c and −1.6 + 5.3i along c."]}, "run_times": {"this_property": ["r²SCAN single point with independent-particle optics (12 atoms, 320 k-points, 179 bands, k·p interpolation between the k-points): 1.8 min on 4 vCPUs (AMD EPYC)."]}}